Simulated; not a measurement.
{"formula": "Y4N2Se2S", "space_group": "C2/m", "property": "effective masses", "method": {"name": "r²SCAN without spin–orbit coupling or phonons, as the bare bands' conductivity masses, averaged over each edge's carriers at 300 K", "program": "The DFT code and BoltzTraP2 26.3.1", "known_error": "In our tests against HSE06 with spin–orbit coupling, r²SCAN's mean masses were 8% off for the electrons of 12 semiconductors and 13% off for the holes of nine, which were mostly too light."}, "notes": ["A carrier's mass is the harmonic mean over directions.", "The distance to the next band is the least at one k-point, among the states within 0.1 eV of the edge.", "Coordinates of k are in the reciprocal axes of the conventional cell.", "The remaining notes are on the crystal's structure and ground state.", "The gap in r²SCAN is typically 20 to 30% too narrow, by our tests."], "structure": {"cell": {"a": 13.254, "b": 3.905, "c": 10.077, "beta": 129.8}, "sites": [["Y", "4i", 0.241, 0, 0.3561], ["Y", "4i", 0.4415, 0, 0.1438], ["N", "4i", 0.3531, 0, 0.6403], ["Se", "4i", 0.165, 0, 0.7725], ["S", "2a", 0, 0, 0]], "relaxed_in": "r²SCAN", "starting_structure": "a calculated one, made by putting other elements into a structure from the Materials Project or the Crystallography Open Database and relaxing it with the learned potential PET-OMat"}, "values": {"electron_mass_mₑ": 0.98, "electron_masses_by_direction_mₑ": {"along b": 0.41, "at 9° from a": 2.0, "at 9° from the normal to the ab plane": 7.5}, "electron_density_of_states_mass_mₑ": 2.2, "effective_density_of_conduction_states_at_300_K_per_cm3": 8.3e+19, "conduction_bottom_at": "near k = (0.72, 0, −0.82)", "distance_to_the_next_conduction_band_eV": 1.24, "hole_mass_mₑ": 0.93, "hole_masses_by_direction_mₑ": {"at 8° from the normal to the ab plane": 0.47, "along b": 1.2, "at 8° from a": 4.3}, "hole_density_of_states_mass_mₑ": 1.2, "effective_density_of_valence_states_at_300_K_per_cm3": 3.5e+19, "valence_top_at": "zone-boundary point k = (1, 0, −0.5)", "distance_to_the_next_valence_band_eV": 0.45}, "ground_state": {"method": "r²SCAN", "program": "dft", "energy_above_hull_meV_per_atom": 0, "magnetic_order": "none"}, "run_times": {"this_property": ["r²SCAN single point with band energies, 2 runs (9 atoms, 48 k-points): 7 s (bands at 1 k-point) and 14 s (bands at 88 k-points) on 4 vCPUs (AMD EPYC).", "r²SCAN single point with band energies, 4 runs (9 atoms, 48 k-points): from 6 s (bands at 320 k-points) to 11 s (bands at 275 k-points) on 16 vCPUs (AMD EPYC), summing to 34 s.", "BoltzTraP2, band interpolation and Boltzmann transport (9 atoms, 4 bands, 585 irreducible k-points): 8 s on 4 vCPUs (AMD EPYC).", "Together these used 11 vCPU-minutes."]}}